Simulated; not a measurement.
{"formula": "Zr4Pd2O", "space_group": "Fd-3m", "property": "surface energy and work function", "of": {"face": "(1 1 0)", "terminations": ["Zr2Pd0.5 (out of Zr2Pd), with ZrO at 0.61 Å beneath it as cut", "0.5 Pd (out of Zr2Pd), with Zr3Pd2O at 1.60 Å beneath it as cut"]}, "method": {"name": "r²SCAN on a slab", "program": "dft", "known_error": "In our r²SCAN tests on four faces of Fe and Ni, work functions were 0.25 to 1.0 eV too low, and Fe's mean surface energy matched measurement; other magnets' are untested."}, "notes": ["The slab was started in the crystal's magnetic order, and no other was tried at the face.", "The surface stress is rough: in our test on one face of a metal, it went from 0.8 to 1.9 N/m with the mesh and the thickness.", "The cut shares one plane's atoms unevenly between the two sides, and a face that ends in a whole plane can have very different values.", "The cut breaks 23.5 Zr–Zr (3.21 to 3.35 Å), 20.8 Zr–Pd (2.76 to 3.27 Å), 5.4 Zr–O (2.32 Å) and 2.7 Pd–Pd (3.20 Å) bonds per nm², for the two new faces together.", "The slab's two sides differ, so its energy and stress are their means, and any pair of numbers is in the order of the terminations.", "The slab is bare and stoichiometric. A learned potential (PET-OMat) chose its cut and starting positions, from which r²SCAN relaxed it, with its middle held. A reconstruction may have been missed, and no other thickness was tried."], "caution": "The crystal's structure or ground state is in some doubt; see the notes after the results.", "values": {"mean_surface_energy_J_per_m2": 1.88, "work_function_eV": [3.48, 3.65], "mean_tensile_surface_stress_averaged_over_directions_N_per_m": 2.5, "outer_atoms_move_out_from_slab_middle_A": [{"Pd": -0.18, "Zr": -0.27}, {"Pd": -0.46}]}, "structure": {"origin_choice": 2, "cell": {"a": 12.502}, "sites": [["Zr", "16c", 0, 0, 0], ["Zr", "48f", 0.4435, 0.125, 0.125], ["Pd", "32e", 0.2156, 0.2156, 0.2156], ["O", "16d", 0.5, 0.5, 0.5]], "relaxed_in": "r²SCAN", "starting_structure": "a measured one from the Crystallography Open Database", "slab": {"atoms": 84, "thickness_A": 13.3, "surface_cell": {"a": 8.84, "b": 12.5, "gamma": 90.0}}}, "ground_state": {"method": "r²SCAN", "program": "dft", "energy_above_hull_meV_per_atom": 3, "magnetic_order": "ferromagnetic", "kind_of_order_is_decided_in_this_method": false}, "notes_on_the_results": {"notes": ["Another cut of this face gives 1.85 J/m², as the mean of its two sides.", "The remaining notes are on the crystal's structure and ground state.", "The magnetic order is undecided, since the lowest states are too close to rank with confidence. DFT often gives a metal weak moments that the real one lacks, so this one's may not be real."]}, "run_times": {"this_property": ["The learned potential PET-OMat, first guess at the structure, which DFT may not use (28 atoms): 11 s on 4 vCPUs (Intel Xeon).", "The learned potential PET-OMat, screening and relaxations of candidate slabs, 3 runs (at most 96 atoms): from 67 s to 1.7 min (both of those: 1 face) on 16 vCPUs, summing to 4.1 min.", "r²SCAN relaxation in a fixed cell (56 atoms, 25 k-points, spin-polarised, cell with vacuum, 6 steps): 5.5 min on 16 vCPUs (AMD EPYC).", "r²SCAN relaxation in a fixed cell (56 atoms, 25 k-points, spin-polarised, cell with vacuum, 6 steps): 10 s on one H100 GPU.", "r²SCAN single point, 5 runs (spin-polarised): from 2.0 min (28 atoms, 441 k-points) to 4.3 min (28 atoms, 525 k-points) on 16 vCPUs, summing to 19 min.", "r²SCAN relaxation in a fixed cell, 4 runs (spin-polarised, cell with vacuum): from 7.3 min (56 atoms, 25 k-points, 7 steps) to 19 min (56 atoms, 25 k-points, 11 steps) on 16 vCPUs (AMD EPYC), summing to 54 min.", "r²SCAN single point, 4 runs (spin-polarised, cell with vacuum): from 5.3 min (56 atoms, 49 k-points) to 35 min (84 atoms, 35 k-points) on 16 vCPUs (AMD EPYC), summing to 60 min.", "Together these used 38 vCPU-hours and 10 s of an H100.", "These runs were for 6 cuts of its faces together."]}}